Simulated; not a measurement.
{"formula": "Pt15AgZn4", "space_group": "P4/mmm", "property": "optical response and colour of a metal", "method": {"name": "r²SCAN", "program": "dft", "known_error": "In our tests on 21 metals, its reflectance near 633 nm missed the measured one by 4 percentage points in the median, but by 19 to 28 in copper, TiN and AuAl₂, and in an earlier test by 38 in VN."}, "notes": ["The spectrum is that of independent particles, without local fields or spin–orbit coupling. The free electrons' damping isn't calculated, but taken as 0.1 eV. The transitions between bands are smeared by 0.1 eV, and their lifetimes, which would smooth peaks and dips, are left out.", "A reflectance is a flat surface's at normal incidence, and the colour is that of its mirror reflection in daylight. They and ε are means over polarisations. The film is free-standing and has that mean ε, and the sunlight is AM1.5G. The sphere is far smaller than the wavelength, and a value for a range is a mean over photon energy.", "The lowest plasmon is taken as the first energy at which ε₁ rises through zero with an ε₂ under 2, or under 5 if that zero is sharp."], "values": {"unscreened_plasma_energy_of_free_electrons_eV": 5.37, "least_unscreened_plasma_energy_over_polarisations_eV": 5.09, "polarisation_of_plasmon_and_onset": "none, as they are those of the mean ε", "lowest_plasmon_eV": null, "interband_onset_eV": null, "reflectance_percent": {"450 nm": 61, "550 nm": 67, "633 nm": 67, "650 nm": 68}, "permittivity_at_633_nm": {"ε1": -12, "ε2": 23}, "interband_ε2": {"0.5 eV": 105, "0.75 eV": 55, "1 eV": 50, "1.25 eV": 39, "1.5 eV": 30, "2 eV": 23, "3 eV": 12, "5 eV": 4.7}, "plasmonic_quality_−ε1/ε2_at_633_nm": 0.51, "colour_CIELAB": {"L*": 86, "a*": -2, "b*": 5, "C*": 5}, "sunlight_absorbed_by_an_opaque_piece_percent": 28, "daylight_through_a_10_nm_film_percent": 19, "width_of_hyperbolic_range_eV": 0.0, "absorption_of_a_small_sphere_in_water_um2_per_um3": {"400 to 700 nm": 15, "700 to 1350 nm": 3.2}, "mean_interband_ε2_from_800_to_2500_nm": 49}, "structure": {"cell": {"a": 3.914, "c": 19.514}, "sites": [["Pt", "1a", 0, 0, 0], ["Pt", "2e", 0, 0.5, 0.5], ["Pt", "2g", 0, 0, 0.2028], ["Pt", "2g", 0, 0, 0.4005], ["Pt", "4i", 0, 0.5, 0.1045], ["Pt", "4i", 0, 0.5, 0.3016], ["Ag", "1c", 0.5, 0.5, 0], ["Zn", "2h", 0.5, 0.5, 0.2027], ["Zn", "2h", 0.5, 0.5, 0.4013]], "relaxed_in": "r²SCAN", "starting_structure": "a calculated one from the Alexandria database"}, "ground_state": {"method": "r²SCAN", "program": "dft", "energy_above_hull_meV_per_atom": 14, "magnetic_order": "none"}, "notes_on_the_results": {"notes": ["The free electrons' plasma energy is 5.37 eV (5.5 across c and 5.1 along c). The mean ε₁ first rises through zero at 5.34 eV, but with an ε₂ of 4.7 that is too damped to count as a plasmon. With such a loss a zero counts only if its width is under a fifth of its energy, and this one's width is 1.92 eV. The mean ε has no plasmon up to 24 eV.", "Up to 8 eV, the mean ε₂ of the transitions between bands has a local peak of 5.6 at 5.6 eV. It is already over 1 at 0.3 eV, the lowest energy that is looked at, so no onset is given.", "Between 0.5 and 5 eV, a small sphere of it in water absorbs with its most prominent peak at 4.88 eV, where its cross-section for each volume is 98 μm² per μm³ and ε is −2.0 + 4.8i. The sphere's plasmon needs ε₁ near −3.5 and a small ε₂.", "From 5.53 eV to 5.63 eV, ε₁ is negative for one polarisation and positive for another. But to count as hyperbolic it has to be larger in size than ε₂ in both, and no such range is 0.05 eV wide. Within that stretch it comes nearest at 5.58 eV, where ε is −0.21 + 5.7i across c and 0.17 + 5.6i along c."]}, "run_times": {"this_property": ["r²SCAN single point with independent-particle optics (20 atoms, 256 k-points, 128-point k-mesh for the optics, 339 bands, k·p interpolation between the k-points): 7.4 min on 4 vCPUs (Intel Xeon)."]}}